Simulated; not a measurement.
{"formula": "CuHg2GaTe4", "space_group": "I-42m", "property": "pair of antisites", "of": {"defect": "Cu and Hg on each other's sites", "charge": 0}, "method": {"name": "r²SCAN+rVV10 supercell, relaxed in a fixed cell", "program": "dft", "known_error": "It wasn't checked against measurement; in our tests larger cells changed it by up to 0.52 eV, and may change it by more where the two atoms aren't neighbours or leave their sites."}, "notes": ["Two nearby atoms of unlike elements, from among Cu, Ga, Hg and Te, were exchanged in a supercell of 48 atoms that repeats every 11.7 Å, and all atoms were relaxed in the fixed cell.", "Only the neutral defect was calculated, though in a crystal with a gap a charged one may cost less.", "The values leave out spin–orbit coupling.", "The remaining notes are on the crystal's structure and ground state.", "r²SCAN+rVV10 puts Cu's and Ag's filled d levels too high, so such a compound's gap is typically 0.6 to 1.1 eV too narrow, and can close."], "caution": "The crystal's structure or ground state is in some doubt; see the notes after the results.", "values": {"energy_to_exchange_two_nearby_atoms_eV": 0.04}, "structure": {"cell": {"a": 6.214, "c": 12.686}, "sites": [["Cu", "2a", 0, 0, 0], ["Hg", "4d", 0, 0.5, 0.25], ["Ga", "2b", 0, 0, 0.5], ["Te", "8i", 0.245, 0.245, 0.1117]], "relaxed_in": "r²SCAN+rVV10", "starting_structure": "a calculated one, made by putting other elements into a structure from the Materials Project or the Crystallography Open Database and relaxing it with the learned potential PET-OMat"}, "ground_state": {"method": "r²SCAN+rVV10", "program": "dft", "energy_above_hull_meV_per_atom": 13, "magnetic_order": "none"}, "notes_on_the_results": {"notes": ["The cheapest pair is Cu–Hg (4.44 Å), whose exchange takes 0.04 eV.", "The mean distance to the atoms that were nearest to each site goes from 2.58 to 2.83 Å with Hg on Cu's site (4 Te) and from 2.81 to 2.57 Å with Cu on Hg's site (4 Te).", "The crystal's gap in r²SCAN+rVV10 is 0.08 eV, and the swap leaves no level deep in it, and no free electrons or holes.", "A learned potential (PET-OMat) gave DFT its first guesses, and found no other low minimum by pushing the atoms around this pair, leaving aside any in which it goes back. Also relaxed: Ga–Hg (4.44 Å), 0.12 eV higher; Cu–Ga (4.39 Å), 0.46 eV higher. Further pairs were relaxed only with that potential, which puts Hg–Te (2.81 Å), Cu–Te (2.58 Å) and Ga–Te (2.65 Å) higher, though it can misrank them.", "The remaining notes are on the crystal's structure and ground state.", "Another structure of this formula, one from Alexandria in space group I-4, lies 13 meV per atom below the crystal."]}, "run_times": {"this_property": ["The learned potential PET-OMat, relaxations of a supercell with an antisite pair (48 atoms, 6 defect positions): 48 s on 16 vCPUs (Intel Xeon).", "r²SCAN+rVV10 relaxation in a fixed cell, 4 runs (48 atoms, 12 k-points): from 83 s to 93 s (both of those: 5 steps) on 16 vCPUs (Intel Xeon), summing to 5.9 min.", "r²SCAN+rVV10 single point, 8 runs (48 atoms): from 88 s (12 k-points, spin-polarised) to 10 min (120 k-points) on 16 vCPUs (Intel Xeon), summing to 32 min.", "r²SCAN+rVV10 single point, 2 runs (8 atoms): 21 s (72 k-points) and 3.1 min (720 k-points) on 4 vCPUs (Intel Xeon 6975P-C).", "Together these used 11 vCPU-hours.", "Its runs, timed or not, include those on the perfect crystal."]}}